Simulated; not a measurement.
{"formula": "Yb2YTaO7", "space_group": "Cmcm", "property": "electric field gradients and quadrupole couplings", "method": {"name": "r²SCAN", "program": "dft", "known_error": "In our tests on 74 crystals, none a known magnet or with a U, 83 quadrupole couplings lay typically 10% from the measured ones, but small ones can be far off, and in four salts with nearly degenerate d orbitals Fe's Mössbauer splittings were mostly 1.6 to 3 times too large."}, "notes": ["The gradients are for atoms at rest. Vzz is the tensor's principal value of largest size. A coupling is the size of eQVzz/h, for the isotope's tabulated quadrupole moment Q (Stone, IAEA, INDC(NDS)-0833, 2021). A site's number counts its element's sites in the structure's order.", "Spin–orbit coupling is left out, which can move the gradients at and beside Yb and Ta. In our tests it moved some heavy elements' by next to nothing, and Bi's in Bi₂Se₃ by over half.", "The gradients are those of the magnetic state, whose order, uneven filling of the orbitals or slight distortion can give a site a gradient or an asymmetry that the structure's symmetry forbids. Where it makes a site's atoms differ, the largest is given. An NQR line leaves out the hyperfine field of that order, which would split it.", "The remaining notes are on the crystal's structure and ground state.", "r²SCAN binds trivalent Yb too weakly, by about 0.6 eV for each Yb atom beyond its usual error, and divalent YbCl₂ by 0.4, in our tests against measurement. It also puts Yb's filled 4f levels too high, which narrows the gap of a compound of divalent Yb or closes it.", "Beside the open 4f shell of trivalent Ce, Eu or Yb, the gap in r²SCAN usually opens at the 4f levels, and was 4 to 8 times too narrow in our tests on five oxides.", "With spin–orbit coupling a gap in r²SCAN is usually too narrow, so it needn't be nearer the real one than the gap without.", "r²SCAN can choose the wrong magnetic order, or give one to a crystal that really has none."], "caution": "Some of these results are doubtful; see the notes after them.", "structure": {"cell": {"a": 7.3, "b": 10.392, "c": 7.432}, "sites": [["Yb", "8g", 0.2335, 0.2663, 0.25], ["Y", "4a", 0, 0, 0], ["Ta", "4b", 0, 0.5, 0], ["O", "4c", 0, 0.1402, 0.25], ["O", "4c", 0, 0.4322, 0.25], ["O", "4c", 0, 0.8689, 0.25], ["O", "16h", 0.1996, 0.3746, 0.533]], "relaxed_in": "r²SCAN", "starting_structure": "a guess, made by putting other elements into another crystal's structure, and relaxing or resizing it with learned potentials"}, "values": {"sites": {"Yb": {"Vzz_1e21_V_per_m2": null}, "Y": {"Vzz_1e21_V_per_m2": 10.5, "asymmetry": 0.86}, "Ta": {"Vzz_1e21_V_per_m2": 32.7, "asymmetry": 0.32, "isotope": "181Ta", "quadrupole_coupling_size_MHz": 2506, "highest_NQR_line_MHz": 531}, "O1": {"Vzz_1e21_V_per_m2": -1.35, "asymmetry": 0.02, "Vzz_axis": "along a", "isotope": "17O", "quadrupole_coupling_size_MHz": 0.834, "highest_NQR_line_MHz": 0.25}, "O2": {"Vzz_1e21_V_per_m2": -1.43, "asymmetry": 0.92, "Vzz_axis": "along a", "isotope": "17O", "quadrupole_coupling_size_MHz": 0.883, "highest_NQR_line_MHz": 0.237}, "O3": {"Vzz_1e21_V_per_m2": 0.93, "asymmetry": 0.11, "Vzz_axis": "along a", "isotope": "17O", "quadrupole_coupling_size_MHz": 0.577, "highest_NQR_line_MHz": 0.173}, "O4": {"Vzz_1e21_V_per_m2": 2.01, "asymmetry": 0.48, "Vzz_axis": "at 70° to its shortest bond (to Ta)", "isotope": "17O", "quadrupole_coupling_size_MHz": 1.24, "highest_NQR_line_MHz": 0.358}}}, "ground_state": {"method": "r²SCAN", "program": "dft", "energy_above_hull_meV_per_atom": 0, "magnetic_order": "antiferromagnetic", "kind_of_order_is_decided_in_this_method": false}, "notes_on_the_results": {"notes": ["In 10²¹ V/m², Vzz comes out as −11.2 (asymmetry 0.86) at Yb. That isn't given as a value, since the f shell may be partly filled, and this calculation can't be relied on for which of its orbitals are filled.", "By Löwdin's projections, O1's p orbital along the axis of Vzz holds 1.67 electrons, and the two across it 1.66 each on average; O2's p orbital along the axis of Vzz holds 1.69 electrons, and the two across it 1.65 each on average; O4's p orbital along the axis of Vzz holds 1.65 electrons, and the two across it 1.67 each on average. These counts move charge from anions to cations, so they compare only between sites with like neighbours, and to about 0.03 electron. In our tests an imbalance of under 0.2 electron followed the gradient poorly.", "Where the asymmetry is near 1, Vzz's sign and axis say little.", "The remaining notes are on the crystal's structure and ground state.", "The magnetic order is undecided, since the lowest states are too close to rank with confidence.", "The gap depends on the order: in r²SCAN and on the same k-points, another state, with a net moment of 1.0 μB per formula unit, has a gap that is 0.13 eV narrower."]}, "run_times": {"this_property": ["r²SCAN single point with electric field gradients (22 atoms, 144 k-points, spin-polarised): 1.9 min on 16 vCPUs (Intel Xeon).", "r²SCAN single point (22 atoms, 144 k-points, spin-polarised): 2.2 min on 16 vCPUs (Intel Xeon).", "Together these used 67 vCPU-minutes."]}}